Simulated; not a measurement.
{"formula": "Gd2Mo2O7", "space_group": "I4_1/a", "property": "core-level shift in X-ray photoemission", "of": {"line": "O 1s", "reference": "IrO₂, in space group 136"}, "method": {"name": "r²SCAN without a U or spin–orbit coupling, with a core electron lifted to the Fermi level on one atom in a supercell of 88 atoms, and the valence electrons relaxed (ΔSCF). Our own script subtracts the reference crystal's result", "program": "VASP 6.6.1", "known_error": "Our only tests on magnets were ten lines of Fe, Co, Ni, NiO, Co₃Sn₂S₂, CuBi₂O₄ and VN (to which r²SCAN gives moments), of which divalent Cu's lay 1.5 eV below the measured one, and the others from 0.7 below to 0.4 above, while in ionic oxides without moments most lines were about 1 eV too high."}, "notes": ["The spins were started in the crystal's ferromagnetic order, but without its U. The reference, IrO₂, is calculated with no moments allowed, so any shift includes what the moments themselves do.", "The f states of Gd are treated as ordinary bands, without spin–orbit coupling or a correction for their correlation. If they lie at the Fermi level, both the hole's screening and the energy, which is counted from there, are less sure than usual.", "A positive shift is a higher binding energy than the reference's. The initial-state part is from the level's depth in the ground state, and the screening part is positive where the hole is screened less well than in the reference. Satellites, vibrations and surfaces are left out.", "The level's depth is from the crystal's own cell, and the screening part from two runs of the supercell with the same settings, with the hole and without. There the hole's atom is a species of its own, and the others may have softer PAW files.", "The reference was calculated at its measured structure.", "The remaining notes are on the crystal's structure and ground state.", "The gap in r²SCAN+U may be too narrow, but a U on Mo or W can also open a gap in a crystal that is really a metal.", "r²SCAN+U can choose the wrong magnetic order, or give one to a crystal that really has none.", "With a U, an order of the d orbitals can distort a crystal far more than it really does."], "caution": "Some of these results are doubtful; see the notes after them.", "structure": {"origin_choice": 2, "cell": {"a": 7.346, "c": 10.361}, "sites": [["Gd", "8c", 0, 0, 0], ["Mo", "8d", 0, 0, 0.5], ["O", "4a", 0, 0.25, 0.125], ["O", "8e", 0, 0.25, 0.4153], ["O", "16f", 0.2086, 0.0366, 0.6328]], "relaxed_in": "r²SCAN+U (U = 2.7 eV on Mo)", "starting_structure": "a calculated one from the Materials Project"}, "values": {"binding_energy_shift_eV": null, "counted_from": "the Fermi level", "reference_counted_from": "the Fermi level"}, "ground_state": {"method": "r²SCAN+U", "program": "our DFT code", "energy_above_hull_meV_per_atom": 0, "magnetic_order": "ferromagnetic"}, "notes_on_the_results": {"notes": ["Without any hole, VASP's electrons ended with no gap, and so not in the crystal's own state. These numbers are that other state's, and aren't counted as this crystal's values.", "These are the figures that aren't counted. O1: 530.30 eV, which is 0.30 higher than in IrO₂: −0.91 from the level's depth in the ground state, and +1.21 from the screening of the hole. O2: 529.81 eV, which is 0.19 lower than in IrO₂: −0.69 from the level's depth in the ground state, and +0.50 from the screening of the hole. O3: 529.78 eV, which is 0.22 lower than in IrO₂: −0.71 from the level's depth in the ground state, and +0.49 from the screening of the hole.", "Its ground state has a gap, but any that it has in VASP's r²SCAN is too narrow to be told from none on this mesh, so it is treated as a metal.", "The remaining notes are on the crystal's structure and ground state.", "The crystal's relaxation began in space group Fd-3m with 22 atoms in the primitive cell, and didn't keep that symmetry."]}, "run_times": {"this_property": ["VASP, r²SCAN ground state with its core levels, 2 runs: 61 s (6 atoms, 1,408 k-points) and 12 min (22 atoms, 5×5×5 k-mesh, spin-polarised) on 16 vCPUs (AMD EPYC).", "VASP, r²SCAN ΔSCF core-level binding energy from a ground state and a core-hole run, 4 runs: from 15 min (48 atoms, 75 k-points) to 9.5 h (88 atoms, 3×3×3 k-mesh, spin-polarised) on 16 vCPUs, summing to 16 h.", "Together these used 255 vCPU-hours.", "Its runs, timed or not, include those on its reference."]}}